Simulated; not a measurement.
{"formula": "Y2MgSnN", "space_group": "P4/mmm", "property": "Bader charges", "method": {"name": "r²SCAN, with Bader's analysis of the density", "program": "our DFT code", "known_error": "In our tests on over 100 crystals, our DFT code's and VASP's mean charges of an element differed by 0.01 e in the median, and by about 0.3 e at most, in perchlorates, where our DFT code's match a calculation with all the electrons."}, "notes": ["A Bader charge is not an oxidation state: in a salt it's usually smaller, and in an alloy it also counts how the atoms share the space.", "Our own script averages the atoms' charges, and gives any maximum of the density on a bond between two like atoms of a non-metal or metalloid to those atoms.", "Electrons between the atoms, as in an electride, count as an atom's unless the density has a maximum there.", "The values leave out spin–orbit coupling."], "structure": {"cell": {"a": 4.815, "c": 4.387}, "sites": [["Y", "2e", 0, 0.5, 0.5], ["Mg", "1a", 0, 0, 0], ["Sn", "1c", 0.5, 0.5, 0], ["N", "1b", 0, 0, 0.5]], "relaxed_in": "r²SCAN", "starting_structure": "a calculated one from the Alexandria database"}, "values": {"mean_charges_e": {"Y": 1.6, "Mg": 1.56, "Sn": -2.52, "N": -2.24}, "mean_basin_volumes_Å3": {"Y": 16.2, "Mg": 6.8, "Sn": 44.6, "N": 17.9}}, "ground_state": {"method": "r²SCAN", "program": "our DFT code", "energy_above_hull_meV_per_atom": 126, "magnetic_order": "none"}, "run_times": {"this_property": ["Our DFT code, r²SCAN single point with Bader charges (5 atoms, 800 k-points): 9 s on 4 vCPUs (AMD EPYC)."]}}